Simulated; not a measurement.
{"material": "amorphous Si₅₀La₃₁Zr₁₉ oxynitride with 39% N", "nominal_atomic_percent": {"La": 12.19, "N": 23.67, "O": 37.02, "Si": 19.65, "Zr": 7.47}, "how_its_cells_were_made": "The learned potential PET-MAD-S 1.6 cooled 6 melts of about 100 atoms (starting temperature 3700 to 4200 K) at 81 to 93 K/ps, with its pressure corrected to DFT's, to 45% of their starting temperature, and then to 300 K in a few ps. VASP, in r²SCAN+rVV10 without spin, then relaxed each glass's atoms and volume at 0 K. Springs kept the hot anions from pairing. So fast a quench leaves more disorder than a real glass has, and the composition may really crystallise or unmix.", "cell": "Number 4 of 6. One cell's values scatter about the glass's.", "atoms_in_the_cell": {"La": 12, "N": 24, "O": 38, "Si": 20, "Zr": 8}, "structure": {"method": "A learned potential's quench, last relaxed in r²SCAN+rVV10 by our DFT code.", "cubic_cell_side_angstrom": 11.251, "positions_angstrom": {"La": [[5.83, 8.57, 10.76], [1.78, 8.95, 7.87], [9.77, 7.49, 6.06], [0.51, 5.59, 8.95], [6.14, 6.3, 6.39], [8.2, 0.42, 5.29], [1.59, 0.84, 2.68], [4.62, 9.8, 4.75], [10.28, 10.64, 10.77], [6.12, 4.81, 9.86], [3.12, 3.66, 0.12], [0.09, 4.31, 3.28]], "N": [[4.97, 3.13, 2.39], [8.31, 10.75, 8.26], [7.68, 7.99, 7.67], [7.26, 6.45, 2.16], [1.6, 5.11, 1.46], [10.48, 6.65, 2.16], [10.25, 3.37, 7.87], [1.0, 10.93, 4.94], [0.66, 4.31, 5.75], [8.92, 4.0, 5.65], [2.31, 7.26, 9.22], [2.53, 9.82, 3.05], [7.55, 2.68, 9.46], [1.84, 7.58, 1.51], [7.88, 6.86, 10.46], [10.31, 9.58, 1.63], [1.59, 1.88, 6.8], [7.44, 2.37, 3.78], [5.92, 4.06, 7.25], [8.24, 1.17, 0.5], [5.79, 9.96, 8.63], [8.81, 3.82, 0.46], [4.77, 1.23, 8.22], [8.7, 8.63, 3.35]], "O": [[1.87, 2.61, 4.09], [8.97, 4.27, 3.05], [3.96, 6.23, 2.98], [1.32, 3.46, 9.8], [6.48, 4.75, 4.38], [10.87, 0.37, 7.4], [8.8, 0.18, 3.02], [0.78, 6.91, 6.81], [10.09, 1.74, 10.13], [5.12, 1.32, 4.68], [7.52, 9.98, 1.2], [10.92, 6.33, 10.97], [6.69, 10.04, 6.08], [1.81, 10.11, 0.46], [10.9, 2.15, 2.28], [9.69, 9.78, 6.18], [6.01, 8.03, 4.15], [8.06, 6.65, 4.87], [4.17, 8.97, 0.99], [0.12, 8.49, 4.01], [3.66, 10.22, 6.95], [2.81, 1.24, 0.34], [6.05, 0.58, 2.32], [5.97, 0.13, 10.85], [9.89, 6.78, 8.37], [5.17, 6.94, 9.11], [3.72, 6.51, 7.03], [2.39, 8.45, 5.35], [7.75, 5.49, 8.17], [1.05, 0.33, 9.81], [1.64, 6.12, 3.87], [10.7, 9.45, 8.73], [3.68, 4.84, 9.27], [4.94, 5.18, 0.51], [3.35, 10.52, 9.57], [10.55, 1.9, 5.4], [7.08, 1.72, 6.89], [3.3, 3.93, 5.94]], "Si": [[5.79, 1.96, 3.27], [6.86, 0.26, 0.92], [8.34, 6.9, 8.83], [8.78, 9.98, 2.3], [10.45, 3.45, 6.2], [8.7, 2.48, 10.67], [2.46, 6.26, 2.45], [0.49, 0.83, 6.02], [4.37, 10.83, 8.27], [7.91, 3.96, 4.29], [7.1, 9.57, 7.62], [7.43, 7.43, 3.56], [3.66, 6.4, 8.75], [2.66, 9.08, 1.5], [0.56, 6.5, 1.03], [2.38, 0.0, 10.67], [9.85, 10.34, 7.68], [1.93, 3.1, 5.66], [10.34, 8.25, 2.74], [1.47, 9.41, 4.35]], "Zr": [[2.16, 6.06, 5.78], [7.96, 3.51, 7.53], [6.71, 0.84, 8.95], [8.79, 5.89, 0.86], [4.97, 2.5, 6.58], [5.53, 5.1, 2.43], [8.92, 2.28, 2.18], [0.4, 2.11, 8.77]]}}, "density": {"method": "The volume that VASP's r²SCAN+rVV10 gave after the learned potential's quench.", "known_error": "It was 4% from the measured density (root mean square) in 45 oxide glasses and dense films.", "g_per_cm3": 4.55}, "thermal_conductivity": {"method": "Calculated by the harmonic theory of Allen and Feldman, in r²SCAN+rVV10 without spin, by our plane-wave PAW DFT code. That relaxed the cell's atoms again at its volume, to 0.003 eV/Å, and found its force constants by perturbation theory, at 500 eV and Γ. They were interpolated to 4×4×4 wavevectors, with the long-ranged forces of the Born charges. A mode's diffusivity sums its couplings to the others by the heat flux, and we gave that sum's delta function a Gaussian's standard deviation of 1.2 meV, which is four spacings of the lower half of the modes. The modes have Bose–Einstein statistics, and the structure is frozen at every temperature. Anharmonicity, the long free paths of sound waves, any electrons' heat and a film's interfaces are left out.", "known_error": "It usually reads low, and it failed its check on films. For about 55 bulk oxide glasses at room temperature, it gave a median 0.8 of the measured value, and 0.65 to 1.1 for eight in ten. About a quarter of those were measured as diffusivities, which we multiplied by our own heat capacities. For 19 oxide and nitride films the median was 0.8 too, but that range was 0.5 to 1.6, and it predicted the changes between one laboratory's films no better than assuming none. In–Zn and In–Ga–Zn oxides read 0.45 to 0.75, and no oxide of Hf or Zr could be checked. Other temperatures are nearly unchecked, and the cold values can be much lower still, as Si₃N₄'s was at 100 K.", "at_300_k_w_per_m_k": 0.665, "along_x_y_and_z_at_300_k_w_per_m_k": [0.624, 0.717, 0.653], "by_temperature_w_per_m_k": {"100 K": 0.338, "150 K": 0.462, "200 K": 0.551, "250 K": 0.616, "300 K": 0.665, "400 K": 0.729, "500 K": 0.767, "600 K": 0.791}}, "dielectric_response": {"method": "Perturbation theory in r²SCAN+rVV10 by our DFT code, on a shifted 2×2×2 mesh, with the ions' part from the harmonic modes at Γ. One soft mode can dominate that part in a cell.", "known_error": "These weren't themselves checked against measurements. In 356 oxide cells both constants were a median 2% above those of a method in VASP, whose static constant erred by about 25% against measured oxides. That one was 1.6 to 1.8 times too high for five of nine films with much La or Zr, and only 0.4 to 0.6 of the four highest measured constants, those of Nb₂O₅, SrTa₂O₆, LaLuO₃ and a bismuth borate.", "electronic_dielectric_constant": 4.12, "static_dielectric_constant": 15.8, "mean_born_charges_e": {"La": 4.15, "N": -2.64, "O": -2.28, "Si": 3.23, "Zr": 4.44}}, "run_times": ["r²SCAN+rVV10 relaxation, perturbation theory with a field and Allen–Feldman sums in our DFT code (102 atoms): 484 s on 16 vCPUs (AMD EPYC)."]}